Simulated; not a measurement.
{"formula": "YRuZn2", "space_group": "P2_1/m", "property": "plasma frequency and Fermi velocity", "method": {"name": "r²SCAN", "program": "The DFT code and BoltzTraP2 26.3.1", "known_error": "In our tests on 28 metals, its plasma frequencies missed the measured ones by 13% in the median and were mostly too high, most of all in the magnets Fe and FeSn, at 1.7 and 2.6 times the measured."}, "notes": ["BoltzTraP2 interpolated the bands from 1128 irreducible k-points. The sums over the Fermi surface are at 300 K, without spin–orbit coupling. The plasma frequency is Drude's, unscreened. All electrons are taken to have one mean free path λ, which isn't calculated. Correlations that make electrons heavier are left out."], "structure": {"cell": {"a": 4.441, "b": 6.519, "c": 5.149, "beta": 109.16}, "sites": [["Y", "2e", 0.057, 0.25, 0.1556], ["Ru", "2e", 0.8607, 0.25, 0.6005], ["Zn", "4f", 0.4041, 0.0563, 0.7236]], "relaxed_in": "r²SCAN", "starting_structure": "a calculated one from the Alexandria database"}, "values": {"plasma_frequency_eV": 3.45, "rms_fermi_velocity_1e5_m_per_s": 3.84, "resistivity_times_mean_free_path_1e-16_ohm_m2": 17.1, "lowest_plasma_frequency_eV": 2.46, "highest_plasma_frequency_eV": 4.07, "resistivity_times_mean_free_path_along_best_axis_1e-16_ohm_m2": 12.2, "resistivity_times_mean_free_path_along_worst_axis_1e-16_ohm_m2": 31.1}, "ground_state": {"method": "r²SCAN", "program": "dft", "energy_above_hull_meV_per_atom": 63, "magnetic_order": "none"}, "notes_on_the_results": {"notes": ["The plasma frequency is 4.07 eV at 6° from a, 3.62 along b and 2.46 at 6° from the normal to the ab plane, with a root mean square of 3.45. On their own k-mesh, these sums have 0.55 states per eV and atom at the Fermi level.", "The resistivity times λ is 12.2 × 10⁻¹⁶ Ω m² at 7° from a, 16.3 along b and 31.1 at 7° from the normal to the ab plane, with a harmonic mean of 17.1."]}, "run_times": {"this_property": ["r²SCAN single point with band energies, 5 runs (8 atoms, 320 k-points): from 7 s (bands at 432 k-points) to 17 s (bands at 1,128 k-points) on 16 vCPUs (AMD EPYC), summing to 59 s.", "BoltzTraP2, band interpolation and Boltzmann transport, 3 runs (8 atoms, 6 bands): from 3 s (161 irreducible k-points) to 6 s (1,128 irreducible k-points) on 4 vCPUs (Intel Xeon), summing to 12 s.", "Together these used 17 vCPU-minutes."]}}